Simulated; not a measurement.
{"formula": "Ni2CoCl6", "space_group": "C2/m", "property": "refractive index and optical absorption", "method": {"name": "r²SCAN+U+rVV10 by independent particles, moved to HSE06's gap, without excitons, local fields, phonons or spin–orbit coupling", "program": "dft", "known_error": "We have no test on magnets, and in our tests on 54 other crystals with direct gaps over 1.2 eV, it missed the refractive index measured below the gap by 3% on average."}, "notes": ["In a magnet one shift for all transitions is crude, and those within an ion's own shell, which colour many such crystals, are missing. Local fields would lower the index and the absorption most for light polarised perpendicular to its layers. In our tests on four layered semiconductors, that index less the one within the layers was 0.2 to 0.6 too high, so a large birefringence may be half the real one, and a small one many times too small or of the wrong sign.", "The onsets share the error of HSE06's gap. In our tests on 44 magnetic insulators of 3d metals, HSE06 missed the measured gap, mostly an edge of absorption, by 0.7 eV on average, and was usually too wide.", "The remaining notes are on the crystal's structure and ground state.", "In our tests on five chlorides and bromides, the gap in r²SCAN with a U was up to 1.5 eV too narrow.", "r²SCAN+U+rVV10 can choose the wrong magnetic order, or give one to a crystal that really has none."], "values": {"refractive_index_at_long_wavelengths": 1.91, "electronic_permittivity": 3.65, "refractive_index_at_589_nm": 1.95, "refractive_index_at_589_nm_by_polarisation": {"at 29° from a": 1.9, "at 44° from c": 1.97, "along b": 1.98}, "birefringence_at_long_wavelengths": 0.069, "birefringence_at_589_nm": 0.076, "abbe_number": 31, "onset_of_direct_absorption_at_1_per_μm_eV": 4.52, "onset_above_band_gap_eV": 0.34, "onset_of_direct_absorption_at_10_per_μm_eV": 4.71, "direct_absorption_at_589_nm_per_μm": 0, "efficiency_of_an_ideal_solar_cell_0.5_μm_thick_by_direct_absorption_percent": 0.0}, "structure": {"cell": {"a": 12.974, "b": 3.494, "c": 8.344, "beta": 105.53}, "sites": [["Ni", "4i", 0.3326, 0, 0.6649], ["Co", "2a", 0, 0, 0], ["Cl", "4i", 0.0357, 0, 0.3033], ["Cl", "4i", 0.2993, 0, 0.3675], ["Cl", "4i", 0.365, 0, 0.9626]], "relaxed_in": "r²SCAN+U+rVV10 (U = 2.4 eV on Ni and 2.3 eV on Co)", "starting_structure": "a calculated one from the Alexandria database"}, "ground_state": {"method": "r²SCAN+U+rVV10", "program": "dft", "energy_above_hull_meV_per_atom": 1, "magnetic_order": "antiferromagnetic"}, "notes_on_the_results": {"notes": ["Every transition is moved up by 1.06 eV, which makes the least direct gap 4.23 eV, as in HSE06. The band gap in HSE06 is 4.19 eV, and without phonons nothing is absorbed between the two.", "The transition across r²SCAN+U+rVV10's least direct gap is forbidden or nearly so: its Kane energy 2|p|²/m is under 0.01 eV. The first transition at that point whose mean Kane energy is 1 eV or more lies 0.99 eV higher.", "The polarisations' onsets lie close together: their spread, from where one reaches 1 per μm to where all do, is 0.04 eV.", "Up to 11 eV, the mean ε₂, smoothed by 0.1 eV, has peaks of 2.2 at 5.7 eV and 6.3 at 9.6 eV."]}, "run_times": {"this_property": ["HSE06 single point with band energies (18 atoms, 24 k-points, bands at 5 k-points, spin-polarised): 2.1 min on 16 vCPUs (Intel Xeon).", "r²SCAN+U+rVV10 single point with independent-particle optics (18 atoms, 135 k-points, 195 bands, k·p interpolation between the k-points, spin-polarised): 3.2 min on 16 vCPUs (Intel Xeon).", "r²SCAN+U+rVV10 single point with independent-particle optics (18 atoms, 135 k-points, 1 k-point for the optics, 63 empty bands, spin-polarised): 77 s on 16 vCPUs (Intel Xeon).", "Together these used 1.7 vCPU-hours."]}}